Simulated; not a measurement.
{"formula": "CrNbSe4", "space_group": "P2/m", "property": "altermagnetism and spin splitting", "method": {"name": "r²SCAN+rVV10", "program": "dft", "known_error": "Its classing of a given order agreed with a second analysis for all 137 antiferromagnets in our tests, so it is as sure as the calculated order and structure."}, "notes": ["These values belong to the calculated collinear order, which may well not be the real one, and another order would have others.", "The remaining notes are on the crystal's structure and ground state.", "Without a U, r²SCAN+rVV10 can turn an insulating sulfide or selenide with moments into a metal, as r²SCAN did GaV₄S₈ in our tests, though most such metals had no gap in HSE06 either.", "r²SCAN+rVV10 can give a metal moments that are too large, or that the real one lacks, and can choose the wrong order."], "values": {"is_altermagnet": false, "largest_spin_moment_within_a_sphere_μB": 2.7}, "structure": {"cell": {"a": 6.049, "b": 3.497, "c": 6.617, "beta": 106.63}, "sites": [["Cr", "1a", 0, 0, 0], ["Nb", "1e", 0.5, 0.5, 0], ["Se", "2m", 0.2455, 0, 0.7496], ["Se", "2n", 0.2372, 0.5, 0.2433]], "relaxed_in": "r²SCAN+rVV10", "starting_structure": "a calculated one from the Alexandria database"}, "ground_state": {"method": "r²SCAN+rVV10", "program": "dft", "energy_above_hull_meV_per_atom": 34, "magnetic_order": "antiferromagnetic"}, "notes_on_the_results": {"notes": ["In the calculated order, spins are opposed in all of the Cr–Cr pairs at 3.50 Å. The real crystal's pattern can be another.", "It isn't an altermagnet, since a translation takes one spin's atoms to the other's, which makes the two spins' bands the same at every k-point. None of the orders that were searched is one."]}}